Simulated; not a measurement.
{"material": "amorphous Hf₀.₆Y₀.₄O₁.₈ on InP", "family": "amorphous insulators on silicon, germanium and other cubic channels", "design": {"channel": "InP", "host": "Hf", "guest": "Y", "share": 0.4, "nitrogen": 0}, "what": "one cell of amorphous Hf₀.₆Y₀.₄O₁.₈", "formula": "Hf21Y14O63", "method": "Quenched from the melt with the learned potential PET-MAD, which also gave the vibrations, and relaxed with its cell in r²SCAN (our DFT code). The gap with vibrations is from one snapshot, so its difference from the gap at rest is noisy. A gap is at Γ. It passes over one filled level for every 20 anions, and up to as many empty ones that are spread over fewer than ten atoms. The optical permittivity is from r²SCAN in VASP.", "check_against_measurements": {"summary": "This method failed its check, against internal photoemission from one group on 12 channels and photoemission from seven groups on silicon. Between channels, a change in the insulator's conduction edge over the channel's valence edge was 0.68 eV off (root mean square), where 0.5 was allowed and predicting no change gives 0.70. A change of insulator was 0.69 eV off for electrons, against 0.64, and 0.87 for holes, against 0.92. Without silica, both were about twice as far off as predicting no change. Against internal photoemission, the conduction edges of insulators other than silica lay 0.5 eV too low on silicon, on average, and 0.5 eV too high on germanium. Barriers for holes were 0.7 eV too high on average, and Al₂O₃'s and HfO₂'s on silicon 0.9 to 2.3 eV too high. Nine of the alloy channels weren't compared, SiGe among them. The channel's gap, which the barrier for electrons subtracts, is unchecked, as are the density, the permittivity and the bonds.", "properties": {}}, "caveats": ["By our own rule, a cell is partly crystallised if its cations' strongest Bragg peak is over half a perfect crystal's. Glassy ones have 0.15 to 0.4 of it, and some lie between.", "The hybrid's gaps of these glasses can miss those of real films by about 2 eV either way. Silica's is 9.9 eV against a measured 8.9 (Afanas'ev and Stesmans, 2000)."], "quench_ps": 14.1, "partly_crystallised": false, "density_g_cm3": 7.219, "optical_permittivity_zz": 3.82, "gap_ev": {"r2scan": 4.683, "hse06": 5.72, "dielectric_dependent_pbe0": 6.575, "dielectric_dependent_pbe0_with_vibrations": 6.146}, "cations": {"Hf": {"anions_around": 6.19, "median_bond_angstrom": 2.092}, "Y": {"anions_around": 7.143, "median_bond_angstrom": 2.338}}, "largest_force_left_ev_angstrom": 0.044, "structure_from_learned_potential": {"lattice_angstrom": [[11.172, 0.0, 0.0], [0.0, 11.172, 0.0], [0.0, 0.0, 11.172]], "sites_fractional": [["O", 0.1563, 0.0667, 0.6322], ["O", 0.2327, 0.4172, 0.1613], ["O", 0.4707, 0.7217, 0.1747], ["O", 0.1839, 0.5918, 0.366], ["Hf", 0.0224, 0.9568, 0.5115], ["Y", 0.7071, 0.6444, 0.9121], ["O", 0.0704, 0.5251, 0.9989], ["Hf", 0.2522, 0.2958, 0.029], ["Hf", 0.7929, 0.4457, 0.2822], ["O", 0.2902, 0.1191, 0.9854], ["O", 0.2234, 0.8626, 0.9608], ["Hf", 0.0118, 0.2259, 0.2725], ["O", 0.9753, 0.8192, 0.372], ["O", 0.4815, 0.9068, 0.9778], ["O", 0.3078, 0.3495, 0.48], ["Hf", 0.7485, 0.1445, 0.1923], ["O", 0.3088, 0.4421, 0.9176], ["O", 0.9493, 0.4994, 0.758], ["Hf", 0.8489, 0.7023, 0.4754], ["Y", 0.9395, 0.3659, 0.9916], ["O", 0.6953, 0.2939, 0.5993], ["O", 0.0694, 0.0336, 0.8895], ["Y", 0.8664, 0.7988, 0.1924], ["O", 0.6685, 0.5597, 0.2392], ["Y", 0.4671, 0.4448, 0.7992], ["Hf", 0.6205, 0.3749, 0.0193], ["Y", 0.0566, 0.4611, 0.5281], ["O", 0.4718, 0.5042, 0.616], ["Hf", 0.342, 0.5265, 0.4867], ["O", 0.6898, 0.06, 0.5791], ["O", 0.1396, 0.178, 0.1509], ["O", 0.9014, 0.5516, 0.3773], ["O", 0.1266, 0.6919, 0.8204], ["Hf", 0.8155, 0.1871, 0.5107], ["Hf", 0.5097, 0.8714, 0.7834], ["Y", 0.476, 0.1388, 0.9464], ["Y", 0.1701, 0.903, 0.7735], ["O", 0.5476, 0.0478, 0.792], ["Hf", 0.6666, 0.9331, 0.4408], ["O", 0.6843, 0.6153, 0.4786], ["O", 0.5893, 0.2947, 0.861], ["Y", 0.1477, 0.7848, 0.2937], ["Y", 0.549, 0.1773, 0.6527], ["Hf", 0.6627, 0.9178, 0.0285], ["Hf", 0.0948, 0.5065, 0.2307], ["O", 0.7941, 0.9716, 0.139], ["O", 0.5142, 0.8788, 0.3699], ["O", 0.9918, 0.0982, 0.3978], ["O", 0.9121, 0.3289, 0.5859], ["O", 0.7176, 0.082, 0.3577], ["O", 0.5915, 0.8503, 0.6167], ["O", 0.8633, 0.264, 0.8327], ["O", 0.2469, 0.6772, 0.1081], ["O", 0.3516, 0.8771, 0.7074], ["O", 0.7288, 0.7886, 0.3391], ["Y", 0.7946, 0.9326, 0.6997], ["Hf", 0.9591, 0.6849, 0.7416], ["O", 0.6208, 0.1016, 0.0687], ["O", 0.5405, 0.5284, 0.9877], ["Y", 0.1568, 0.4767, 0.805], ["O", 0.4391, 0.5356, 0.3234], ["O", 0.9903, 0.6451, 0.5678], ["O", 0.2654, 0.9285, 0.1912], ["O", 0.4062, 0.0956, 0.542], ["O", 0.6708, 0.5148, 0.7417], ["O", 0.139, 0.3186, 0.6684], ["O", 0.6918, 0.3189, 0.1732], ["O", 0.998, 0.8637, 0.6834], ["O", 0.0812, 0.3659, 0.3547], ["O", 0.9109, 0.7157, 0.9209], ["O", 0.9145, 0.0814, 0.6252], ["O", 0.9057, 0.1914, 0.1256], ["O", 0.9386, 0.4161, 0.181], ["O", 0.0163, 0.6633, 0.1808], ["O", 0.8332, 0.8875, 0.5161], ["O", 0.6985, 0.8749, 0.8632], ["Hf", 0.5585, 0.679, 0.3305], ["Hf", 0.3548, 0.8258, 0.0863], ["O", 0.4485, 0.6935, 0.4947], ["O", 0.7711, 0.4607, 0.9639], ["O", 0.4417, 0.3103, 0.0597], ["O", 0.8358, 0.2766, 0.3493], ["Hf", 0.2754, 0.2195, 0.5937], ["O", 0.7057, 0.7563, 0.0769], ["Hf", 0.801, 0.3868, 0.7226], ["Hf", 0.0812, 0.7049, 0.004], ["Y", 0.3749, 0.9003, 0.5106], ["Hf", 0.5894, 0.6448, 0.6264], ["O", 0.1852, 0.8867, 0.4619], ["O", 0.1101, 0.2991, 0.9144], ["O", 0.0418, 0.8746, 0.1125], ["O", 0.3854, 0.2669, 0.7254], ["Hf", 0.1428, 0.016, 0.0519], ["O", 0.2183, 0.5406, 0.6194], ["O", 0.7871, 0.7177, 0.6779], ["Y", 0.0309, 0.1815, 0.7576], ["Y", 0.3944, 0.5318, 0.1327], ["O", 0.5327, 0.6929, 0.801]]}, "structure_after_r2scan": {"lattice_angstrom": [[11.492, -0.132, -0.138], [-0.132, 10.799, 0.207], [-0.138, 0.207, 11.131]], "sites_fractional": [["O", 0.1513, 0.0746, 0.6332], ["O", 0.2648, 0.4063, 0.1659], ["O", 0.5064, 0.7673, 0.1621], ["O", 0.1815, 0.593, 0.3742], ["Hf", 0.0154, 0.9601, 0.5135], ["Y", 0.7186, 0.6422, 0.9101], ["O", 0.097, 0.5257, 0.0104], ["Hf", 0.2565, 0.296, 0.0252], ["Hf", 0.7815, 0.4516, 0.2293], ["O", 0.2889, 0.1152, 0.9896], ["O", 0.2145, 0.858, 0.9665], ["Hf", 0.9987, 0.2387, 0.2629], ["O", 0.973, 0.8238, 0.3783], ["O", 0.4599, 0.904, 0.9616], ["O", 0.297, 0.3588, 0.4906], ["Hf", 0.7391, 0.1261, 0.1767], ["O", 0.312, 0.4477, 0.9152], ["O", 0.9516, 0.4963, 0.7947], ["Hf", 0.8441, 0.7, 0.456], ["Y", 0.9477, 0.3759, 0.9834], ["O", 0.7099, 0.3062, 0.5837], ["O", 0.0695, 0.0316, 0.8819], ["Y", 0.8733, 0.7843, 0.1866], ["O", 0.627, 0.5398, 0.2454], ["Y", 0.4662, 0.4469, 0.806], ["Hf", 0.62, 0.3544, 0.0142], ["Y", 0.0822, 0.4529, 0.5198], ["O", 0.4811, 0.488, 0.6142], ["Hf", 0.345, 0.5392, 0.4945], ["O", 0.688, 0.0707, 0.5713], ["O", 0.1228, 0.1827, 0.1421], ["O", 0.8584, 0.5976, 0.3124], ["O", 0.1224, 0.6953, 0.8194], ["Hf", 0.8214, 0.194, 0.4986], ["Hf", 0.5052, 0.8623, 0.786], ["Y", 0.4687, 0.1255, 0.9273], ["Y", 0.1727, 0.9018, 0.7698], ["O", 0.5597, 0.042, 0.7761], ["Hf", 0.6681, 0.9362, 0.4429], ["O", 0.6802, 0.6273, 0.4814], ["O", 0.5926, 0.2859, 0.8527], ["Y", 0.1449, 0.791, 0.3037], ["Y", 0.557, 0.1944, 0.6469], ["Hf", 0.6334, 0.8774, 0.0578], ["Hf", 0.1263, 0.5031, 0.2168], ["O", 0.7789, 0.9527, 0.1328], ["O", 0.5133, 0.8876, 0.3778], ["O", 0.9758, 0.1096, 0.4001], ["O", 0.932, 0.3244, 0.5866], ["O", 0.7303, 0.0852, 0.3518], ["O", 0.5986, 0.8477, 0.6253], ["O", 0.8576, 0.2696, 0.8278], ["O", 0.272, 0.6663, 0.1218], ["O", 0.3501, 0.8826, 0.706], ["O", 0.7217, 0.8011, 0.329], ["Y", 0.7712, 0.9356, 0.7096], ["Hf", 0.9537, 0.6847, 0.7438], ["O", 0.6056, 0.0791, 0.0628], ["O", 0.5539, 0.5184, 0.9813], ["Y", 0.1614, 0.4879, 0.8073], ["O", 0.4181, 0.5697, 0.3241], ["O", 0.9459, 0.6019, 0.5737], ["O", 0.2615, 0.9274, 0.1968], ["O", 0.406, 0.1083, 0.5425], ["O", 0.6832, 0.5066, 0.7475], ["O", 0.1491, 0.3272, 0.6747], ["O", 0.6673, 0.2984, 0.1804], ["O", 0.0076, 0.8525, 0.6713], ["O", 0.0957, 0.3626, 0.3483], ["O", 0.9225, 0.7135, 0.929], ["O", 0.9083, 0.0756, 0.6272], ["O", 0.8853, 0.1999, 0.1164], ["O", 0.9663, 0.4165, 0.1758], ["O", 0.0406, 0.6647, 0.1819], ["O", 0.8226, 0.8769, 0.5263], ["O", 0.6733, 0.8547, 0.8852], ["Hf", 0.5604, 0.6859, 0.3367], ["Hf", 0.3487, 0.8291, 0.0913], ["O", 0.454, 0.6988, 0.5099], ["O", 0.7754, 0.4606, 0.0334], ["O", 0.4468, 0.3019, 0.044], ["O", 0.8413, 0.3087, 0.344], ["Hf", 0.2779, 0.2179, 0.6064], ["O", 0.7226, 0.7225, 0.0834], ["Hf", 0.8162, 0.3944, 0.7046], ["Hf", 0.0846, 0.7121, 0.0052], ["Y", 0.3728, 0.9113, 0.5089], ["Hf", 0.5931, 0.6416, 0.6328], ["O", 0.1812, 0.8987, 0.4673], ["O", 0.1119, 0.3013, 0.9125], ["O", 0.0368, 0.882, 0.1144], ["O", 0.3878, 0.2499, 0.7434], ["Hf", 0.1375, 0.0215, 0.0486], ["O", 0.2252, 0.5598, 0.6216], ["O", 0.7831, 0.723, 0.7218], ["Y", 0.0259, 0.1877, 0.7512], ["Y", 0.4238, 0.5207, 0.1367], ["O", 0.5195, 0.6738, 0.7951]]}, "run_times": ["r²SCAN and HSE06 on the channel's crystal in our DFT code (8 atoms): 28 s on 16 vCPUs (AMD EPYC).", "melt, quench and vibrations of the glass with PET-MAD, 6 runs (98 atoms): 840 to 2,574 s each on 4 vCPUs (AMD EPYC, Intel Xeon).", "r²SCAN relaxation of the glass in our DFT code, 6 runs (98 atoms): 110 to 1,325 s each on 16 vCPUs (AMD EPYC, Intel Xeon).", "levels of the glass in our DFT code, once with HSE06 and twice with dielectric-dependent PBE0, 6 runs (98 atoms): 412 to 1,794 s each on 16 vCPUs (AMD EPYC, Intel Xeon).", "melt and quench of the insulator on the channel with PET-MAD, 10 runs (240 atoms): 470 to 1,555 s each on 16 vCPUs (AMD EPYC, Intel Xeon).", "r²SCAN relaxation of the stack in our DFT code, 10 runs (240 atoms): 395 to 1,378 s each on 16 vCPUs (AMD EPYC, Intel Xeon)."]}